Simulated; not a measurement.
{"formula": "CrTiTe4", "space_group": "C2/m", "property": "magnetic moments under pressure", "method": {"name": "r²SCAN+rVV10, from cells of slightly less and more volume with the shape and atoms relaxed, at 0 K", "program": "dft", "known_error": "In our tests of r²SCAN on three strongly magnetic metals, the net moment's fall with pressure was within 12% of the measured one in two of them, but three times too small in YFe₂, and in 29 crystals whose d ln m/d ln V was 1 or more, another meta-GGA found no magnetic order in half, and typically differed by a factor of two in the rest."}, "notes": ["Its molecules, chains or layers are only weakly bound to one another, so the modulus, and any slope per GPa, is rough.", "The values leave out spin–orbit coupling.", "The remaining notes are on the crystal's structure and ground state.", "r²SCAN+rVV10 can give a metal moments that are too large, or that the real one lacks, and can choose the wrong order."], "caution": "The crystal's structure or ground state is in some doubt; see the notes after the results.", "structure": {"cell": {"a": 14.469, "b": 3.809, "c": 6.501, "beta": 116.09}, "sites": [["Cr", "2a", 0, 0, 0], ["Ti", "2d", 0, 0.5, 0.5], ["Te", "4i", 0.1283, 0, 0.457], ["Te", "4i", 0.3741, 0, 0.0374]], "relaxed_in": "r²SCAN+rVV10", "starting_structure": "a calculated one from the Alexandria database"}, "values": {"log_moment_slope_with_log_volume": 0.34, "hydrostatic_bulk_modulus_GPa": 32.1}, "ground_state": {"method": "r²SCAN+rVV10", "program": "dft", "energy_above_hull_meV_per_atom": 14, "magnetic_order": "ferromagnetic", "kind_of_order_is_decided_in_this_method": false}, "notes_on_the_results": {"notes": ["With 2% less and more volume (steps of 0.02 in ln V), and the shape and atoms relaxed, in the same magnetic order, the pressure changes by +0.70 and −0.59 GPa, which is a bulk modulus of 32.1 GPa. Each 1% of volume changes a by 0.54%, b by 0.17% and c by 0.19%, and the angles too.", "The integral of the spin density's size, which is 0.66 μB per atom, changes by −0.70% when squeezed and by +0.66% when stretched, so d ln m/d ln V is 0.34. The net moment changes by −0.010 and +0.011 μB per formula unit.", "The remaining notes are on the crystal's structure and ground state.", "The magnetic order is undecided, since the lowest states are too close to rank with confidence."]}, "run_times": {"this_property": ["r²SCAN+rVV10 relaxation in a fixed cell, 9 runs (6 atoms, 648 k-points, spin-polarised): from 22 s (2 steps) to 35 s (3 steps) on 16 vCPUs (AMD EPYC), summing to 4.5 min."]}}